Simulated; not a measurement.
{"formula": "FeNi2P", "space_group": "Pnma", "property": "plasma frequency and Fermi velocity", "method": {"name": "r²SCAN", "program": "The DFT code and BoltzTraP2 26.3.1", "known_error": "In our tests on 28 metals, its plasma frequencies missed the measured ones by 13% in the median and were mostly too high, most of all in the magnets Fe and FeSn, at 1.7 and 2.6 times the measured."}, "notes": ["BoltzTraP2 interpolated the bands from 488 irreducible k-points. The sums over the Fermi surface are at 300 K, without spin–orbit coupling. The plasma frequency is Drude's, unscreened. All electrons are taken to have one mean free path λ, which isn't calculated. Correlations that make electrons heavier are left out.", "These are the figures of the magnetic order that is given, and can change much with that order.", "The remaining notes are on the crystal's structure and ground state.", "r²SCAN puts the magnetic metals Cr, Fe and Co too low in energy beside many of their compounds, so one that has been made can seem unstable, most of all where that element is among its competing phases.", "r²SCAN can give a metal moments that are too large, or that the real one lacks, and can choose the wrong order."], "caution": "The crystal's structure or ground state is in some doubt; see the notes after the results.", "values": {"plasma_frequency_eV": 2.85, "rms_fermi_velocity_1e5_m_per_s": 3.03, "resistivity_times_mean_free_path_1e-16_ohm_m2": 21.4, "lowest_plasma_frequency_eV": 2.32, "highest_plasma_frequency_eV": 3.4, "resistivity_times_mean_free_path_along_best_axis_1e-16_ohm_m2": 15.7, "resistivity_times_mean_free_path_along_worst_axis_1e-16_ohm_m2": 28.9, "spin_polarisation_of_current_percent": 64}, "structure": {"cell": {"a": 6.357, "b": 6.407, "c": 4.436}, "sites": [["Fe", "4c", 0.0407, 0.25, 0.1107], ["Ni", "8d", 0.1749, 0.0572, 0.6043], ["P", "4c", 0.3809, 0.25, 0.8943]], "relaxed_in": "r²SCAN", "starting_structure": "a calculated one from the Alexandria database"}, "ground_state": {"method": "r²SCAN", "program": "dft", "energy_above_hull_meV_per_atom": 55, "magnetic_order": "ferromagnetic", "kind_of_order_is_decided_in_this_method": false}, "notes_on_the_results": {"notes": ["The plasma frequency is 3.40 eV along c, 2.72 along b and 2.32 along a, with a root mean square of 2.85.", "The resistivity times λ is 15.7 × 10⁻¹⁶ Ω m² along c, 24.0 along b and 28.9 along a, with a harmonic mean of 21.4.", "The mean plasma frequency is 2.58 eV for the majority spin and 1.22 eV for the minority spin, which add in squares. In these sums the two spins have 0.19 and 0.19 states per eV and atom, with root-mean-square velocities of 3.87 and 1.83 × 10⁵ m/s. With one relaxation time, the current's spin polarisation is 64%, in favour of the majority spin.", "The remaining notes are on the crystal's structure and ground state.", "The magnetic order is undecided, since the lowest states are too close to rank with confidence."]}, "run_times": {"this_property": ["r²SCAN single point with band energies, 6 runs (16 atoms, 512 k-points, spin-polarised): from 45 s (bands at 81 k-points) to 1.9 min (bands at 320 k-points) on 16 vCPUs (Intel Xeon), summing to 8.3 min.", "BoltzTraP2, band interpolation and Boltzmann transport, 3 runs (16 atoms, 20 bands): from 6 s (81 irreducible k-points) to 6 s (488 irreducible k-points) on 4 vCPUs (AMD EPYC), summing to 18 s.", "Together these used 2.2 vCPU-hours."]}}